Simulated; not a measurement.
{"material": "amorphous SiO₂/largely crystalline HfO₂ with an oxide layer of 75% Nb and 25% Sr", "family": "dipole layers between amorphous silica and largely crystalline hafnia", "design": {"dopant": "Sr", "codopant": "Nb", "share": 75}, "added_cations_1e14_per_cm2": {"Nb": 5.44, "Sr": 1.81}, "method": "Learned potentials made this structure. NEP89 quenched the two films, and PET-MAD relaxed them, and then, with every mass set to 25 u, melted the middle of the stack at 5000 K, held it at 3200 K for 4.5 ps, cooled it to 1400 K in 9 ps and then to 100 K, and relaxed it. r²SCAN at 500 eV (PAW, Γ point, dipole correction) then relaxed it for up to 12 steps, towards 0.12 eV/Å. Atoms tagged 0 stayed where the potentials put them, and those tagged 2 moved as one body. The undoped stacks' and crystalline oxides' values were calculated beforehand in the DFT code, with the same PAW files. A threshold shift is the vacuum step of a blank, which is the same stack with a layer of HfO₂, less this stack's.", "check_against_measurements": "This method missed its check: for six elements, differences between mean shifts were 0.32 V off, where 0.25 was allowed and predicting no change gives 0.44. That supports a large change's direction, and not its size. The other quantities are unchecked. No measured shift was compared for Nb. Measured with Sr alone, in other stacks: the most negative of five caps of unknown dose (Kirsch et al., Applied Physics Letters, 2008), whose shifts were 0.25 to 0.6 V in size (Sivasubramani et al., VLSI Symposium 2007).", "limits": "There is no silicon channel, gate metal or fixed charge, and the layer was put at the interface by hand. The potentials have no explicit long-range electrostatics. PET-MAD's energies favour large dipoles more than r²SCAN's do, so it probably exaggerates differences between layers. The slab's free faces can set its gap. The melt's height is fixed by an assumed volume for each oxide, which the added thickness mostly repeats.", "note": "This is one small glass. Its step scatters from glass to glass by 0.6 to 1.2 V, depending on the layer, so only the mean of many is a prediction. A state's shares are as the DFT code divides it among the atoms, and another division would give other shares.", "zero_of_the_shifts": "The blank only adds HfO₂ to HfO₂, which should shift nothing, yet its vacuum step lies 0.26 ± 0.05 V from that of the stack with no layer, for an unknown cause. So the zero of these shifts is unsure by about that much, and those from the blank were mostly more negative than the measured ones.", "threshold_shift_of_all_cells_V": {"mean": -0.516, "standard_error": 0.071, "cells": 128, "mean_from_the_stack_with_no_layer": -0.252}, "r2SCAN": {"vacuum_step_hafnia_less_silica_eV": -0.693, "slab_gap_eV": 2.849, "highest_filled_state_shares": {"Si": 0.0, "O": 0.95, "Hf": 0.05, "Nb": 0.0, "Sr": 0.0}, "lowest_empty_state_shares": {"Si": 0.0, "O": 0.31, "Hf": 0.02, "Nb": 0.66, "Sr": 0.0}, "threshold_shift_V": -1.282, "largest_force_left_eV_per_angstrom": 0.036, "dopants": {"Nb": {"effective_coordination_number": 4.97, "oxygen_bond_angstrom": 1.934, "share_of_its_oxygens_on_Si": 0.16, "share_of_its_oxygens_on_Hf": 0.6}, "Sr": {"effective_coordination_number": 4.11, "oxygen_bond_angstrom": 2.476, "share_of_its_oxygens_on_Si": 0.64, "share_of_its_oxygens_on_Hf": 0.27}}, "Si_O_Si_bridges": 45, "oxygens_on_one_Si": 6, "O_O_bonds": 0}, "structure_from_the_learned_potentials": {"cell_angstrom": [10.5, 10.5, 30.0], "elements": "Si Si O O O Si O Si Si O O Si O O Si O O O O O O Si O O Si Si Si Si O O O Si O O O O Si O Si O O O O O Si O O O Si O O Si O Si O O Si O O O Si O Si O O O O O Si O Si O O O O Hf O Hf O Hf O O Hf O Hf Hf O O Hf O O O Hf O Hf O Hf O O O Hf O Hf O Hf Hf O Hf O O O O O O O O O O O O Hf O O O O Hf Hf O O Hf O O O Hf Hf Hf O Hf O O Hf O O O O Nb Nb O O Nb O O O O Nb O Nb O Sr O O O O Nb O O Sr O O", "tags": "0110110001000111101101101011110110011101111111001001001110100000110001002121111122221222211212122111112211122121112121212212121212222122211122111111111111111111111111111", "positions_angstrom": [[5.265, 9.789, 6.427], [7.526, 5.766, 9.455], [3.955, 4.525, 19.057], [4.364, 3.748, 6.832], [8.647, 5.409, 10.593], [2.329, 5.532, 14.324], [2.082, 4.79, 7.483], [4.171, 7.804, 8.44], [0.012, 1.104, 7.154], [3.856, 9.92, 12.13], [4.382, 6.175, 8.16], [0.307, 8.926, 6.162], [2.952, 1.602, 7.637], [9.653, 1.666, 13.173], [9.048, 8.549, 11.548], [8.297, 3.714, 13.293], [6.737, 5.829, 12.841], [5.263, 8.869, 7.805], [10.353, 3.728, 11.643], [9.358, 10.079, 12.013], [6.665, 4.502, 8.953], [3.749, 8.389, 11.548], [1.79, 2.935, 9.366], [0.81, 10.486, 6.266], [10.417, 0.232, 13.1], [8.231, 9.89, 6.399], [0.994, 6.895, 12.065], [6.431, 7.068, 11.858], [3.613, 2.035, 12.452], [1.432, 0.435, 12.565], [0.596, 0.721, 8.652], [6.94, 4.492, 13.716], [9.375, 5.561, 18.441], [3.448, 6.298, 5.791], [4.139, 8.991, 5.501], [7.5, 8.301, 11.954], [2.877, 0.706, 11.867], [6.967, 2.504, 10.818], [2.056, 1.378, 8.97], [0.776, 6.024, 10.733], [9.293, 8.322, 9.979], [2.267, 7.872, 11.916], [6.464, 6.692, 10.281], [5.716, 3.411, 13.393], [10.167, 4.858, 10.501], [4.751, 3.946, 11.011], [1.498, 8.148, 5.371], [10.365, 4.466, 8.959], [9.895, 3.313, 13.149], [6.758, 9.815, 5.741], [2.825, 8.132, 7.582], [5.954, 3.331, 9.938], [8.307, 6.558, 8.252], [2.994, 7.885, 5.974], [3.949, 8.218, 9.968], [2.729, 0.684, 10.251], [4.293, 3.537, 12.542], [8.932, 0.849, 6.791], [10.138, 7.708, 12.37], [9.318, 9.075, 5.473], [3.603, 5.219, 7.052], [0.397, 2.699, 7.044], [4.455, 2.186, 7.439], [5.073, 0.924, 6.602], [5.862, 10.176, 18.708], [3.33, 4.496, 13.482], [5.297, 2.321, 8.838], [10.45, 8.149, 7.581], [1.056, 3.74, 8.152], [4.962, 7.603, 12.261], [9.045, 8.014, 8.41], [8.076, 9.159, 7.832], [2.147, 5.651, 24.569], [7.096, 2.036, 18.817], [9.142, 5.651, 24.565], [9.416, 8.659, 19.277], [8.9, 1.841, 20.666], [3.948, 5.997, 20.482], [3.864, 7.513, 18.956], [7.256, 0.471, 20.446], [9.135, 2.841, 24.625], [2.141, 0.4, 24.575], [0.393, 1.692, 24.203], [0.397, 0.439, 22.619], [8.868, 3.287, 19.227], [9.149, 9.53, 23.105], [9.147, 0.402, 24.577], [0.392, 3.165, 22.817], [3.894, 6.94, 24.201], [5.64, 1.804, 20.872], [5.724, 6.933, 20.332], [5.644, 8.09, 24.628], [7.581, 6.139, 20.502], [5.64, 0.4, 24.561], [2.167, 8.528, 19.351], [7.402, 0.433, 22.619], [2.145, 4.278, 23.098], [7.599, 7.911, 19.291], [9.356, 7.13, 20.812], [2.164, 1.698, 20.544], [5.578, 3.32, 19.532], [1.874, 7.84, 16.985], [9.14, 4.276, 23.099], [7.38, 5.687, 22.619], [0.437, 5.841, 20.444], [4.011, 0.512, 20.492], [0.352, 3.566, 14.356], [5.637, 4.28, 23.102], [2.147, 2.843, 24.626], [5.377, 1.318, 16.552], [2.144, 8.093, 24.627], [0.525, 7.352, 18.962], [2.45, 9.649, 20.983], [4.062, 2.013, 18.893], [7.399, 8.411, 22.816], [9.194, 4.541, 20.877], [5.64, 5.648, 24.58], [9.105, 9.827, 20.98], [3.882, 0.431, 22.614], [0.256, 2.503, 19.008], [5.645, 9.522, 23.098], [5.637, 2.841, 24.626], [2.147, 6.984, 20.771], [3.895, 8.407, 22.808], [7.174, 4.603, 19.032], [3.889, 1.691, 24.195], [2.253, 3.239, 19.168], [3.891, 3.155, 22.8], [5.611, 9.762, 21.057], [7.394, 6.94, 24.203], [0.397, 8.411, 22.806], [0.399, 5.688, 22.614], [7.387, 3.161, 22.806], [0.245, 0.906, 20.517], [0.397, 6.944, 24.197], [2.146, 9.529, 23.1], [3.898, 5.684, 22.617], [5.803, 8.049, 18.396], [3.238, 10.156, 18.511], [0.561, 9.966, 19.172], [7.39, 1.694, 24.197], [9.149, 8.091, 24.629], [2.01, 4.401, 20.898], [8.46, 10.495, 18.622], [9.535, 5.812, 15.994], [3.615, 0.92, 17.148], [3.159, 8.352, 15.77], [5.591, 4.55, 21.064], [9.705, 8.202, 17.072], [8.818, 9.15, 15.689], [6.697, 6.489, 17.347], [8.62, 3.348, 17.164], [7.1, 9.195, 16.791], [1.729, 5.394, 15.841], [7.959, 5.2, 16.925], [7.002, 4.75, 15.294], [0.47, 6.22, 17.182], [8.173, 8.115, 14.492], [10.47, 2.09, 16.14], [2.31, 2.218, 17.098], [1.262, 5.001, 18.46], [10.351, 10.041, 14.563], [4.718, 8.213, 16.563], [7.07, 0.55, 17.334], [3.169, 6.983, 14.467], [8.241, 0.66, 15.798], [7.223, 1.29, 12.654], [3.009, 10.274, 15.659], [1.138, 5.919, 13.317]]}, "structure_after_r2SCAN": {"cell_angstrom": [10.5, 10.5, 30.0], "elements": "Si Si O O O Si O Si Si O O Si O O Si O O O O O O Si O O Si Si Si Si O O O Si O O O O Si O Si O O O O O Si O O O Si O O Si O Si O O Si O O O Si O Si O O O O O Si O Si O O O O Hf O Hf O Hf O O Hf O Hf Hf O O Hf O O O Hf O Hf O Hf O O O Hf O Hf O Hf Hf O Hf O O O O O O O O O O O O Hf O O O O Hf Hf O O Hf O O O Hf Hf Hf O Hf O O Hf O O O O Nb Nb O O Nb O O O O Nb O Nb O Sr O O O O Nb O O Sr O O", "tags": "0110110001000111101101101011110110011101111111001001001110100000110001002121111122221222211212122111112211122121112121212212121212222122211122111111111111111111111111111", "positions_angstrom": [[5.265, 9.789, 6.427], [7.568, 5.742, 9.464], [4.564, 4.52, 18.882], [4.364, 3.748, 6.832], [8.712, 5.408, 10.594], [2.646, 5.559, 14.239], [2.082, 4.79, 7.483], [4.171, 7.804, 8.44], [0.012, 1.104, 7.154], [4.011, 9.932, 12.07], [4.382, 6.175, 8.16], [0.307, 8.926, 6.162], [2.952, 1.602, 7.637], [9.814, 1.646, 13.053], [9.178, 8.509, 11.55], [8.477, 3.702, 13.207], [6.865, 5.835, 12.885], [5.263, 8.869, 7.805], [10.499, 3.743, 11.603], [9.555, 10.035, 11.966], [6.665, 4.502, 8.953], [3.873, 8.393, 11.543], [1.789, 2.931, 9.365], [0.81, 10.486, 6.266], [10.624, 0.241, 12.999], [8.231, 9.89, 6.399], [1.149, 6.88, 12.032], [6.558, 7.065, 11.887], [3.848, 2.011, 12.4], [1.613, 0.526, 12.455], [0.596, 0.721, 8.652], [7.149, 4.475, 13.712], [9.9, 5.628, 18.296], [3.448, 6.298, 5.791], [4.139, 8.991, 5.501], [7.636, 8.287, 11.991], [3.066, 0.727, 11.789], [7.053, 2.456, 10.756], [2.056, 1.378, 8.97], [0.893, 6.019, 10.694], [9.336, 8.31, 9.967], [2.375, 7.917, 11.89], [6.543, 6.68, 10.315], [5.929, 3.39, 13.368], [10.244, 4.881, 10.497], [4.896, 3.965, 10.99], [1.498, 8.148, 5.371], [10.365, 4.466, 8.959], [10.067, 3.285, 13.099], [6.758, 9.815, 5.741], [2.825, 8.132, 7.582], [6.027, 3.299, 9.912], [8.307, 6.558, 8.252], [2.994, 7.885, 5.974], [4.027, 8.204, 9.966], [2.851, 0.698, 10.184], [4.514, 3.513, 12.509], [8.932, 0.849, 6.791], [10.263, 7.63, 12.33], [9.318, 9.075, 5.473], [3.603, 5.219, 7.052], [0.397, 2.699, 7.044], [4.455, 2.186, 7.439], [5.073, 0.924, 6.602], [6.401, 10.218, 18.57], [3.564, 4.47, 13.418], [5.297, 2.321, 8.838], [10.45, 8.149, 7.581], [1.056, 3.74, 8.152], [5.094, 7.633, 12.263], [9.045, 8.014, 8.41], [8.076, 9.159, 7.832], [2.801, 5.631, 24.404], [7.713, 2.034, 18.657], [9.797, 5.631, 24.4], [10.02, 8.654, 19.139], [9.522, 1.83, 20.514], [4.562, 5.974, 20.326], [4.468, 7.487, 18.806], [7.891, 0.454, 20.303], [9.79, 2.822, 24.46], [2.796, 0.38, 24.41], [1.048, 1.672, 24.038], [1.052, 0.419, 22.454], [9.498, 3.263, 19.089], [9.803, 9.51, 22.94], [9.802, 0.382, 24.412], [1.047, 3.145, 22.652], [4.549, 6.921, 24.036], [6.271, 1.789, 20.702], [6.342, 6.912, 20.171], [6.298, 8.071, 24.463], [8.21, 6.14, 20.339], [6.294, 0.38, 24.396], [2.783, 8.513, 19.194], [8.056, 0.414, 22.454], [2.8, 4.258, 22.933], [8.191, 7.946, 19.167], [9.973, 7.124, 20.673], [2.793, 1.691, 20.366], [6.182, 3.308, 19.369], [2.438, 7.796, 16.86], [9.794, 4.256, 22.934], [8.035, 5.667, 22.454], [1.078, 5.846, 20.321], [4.656, 0.483, 20.307], [0.566, 3.51, 14.272], [6.292, 4.26, 22.937], [2.801, 2.823, 24.461], [5.935, 1.322, 16.374], [2.799, 8.073, 24.462], [1.127, 7.354, 18.844], [3.099, 9.641, 20.813], [4.672, 2.003, 18.723], [8.053, 8.391, 22.651], [9.837, 4.53, 20.707], [6.294, 5.629, 24.415], [9.755, 9.831, 20.823], [4.537, 0.412, 22.449], [0.865, 2.465, 18.842], [6.3, 9.502, 22.933], [6.291, 2.821, 24.461], [2.776, 6.984, 20.628], [4.55, 8.387, 22.643], [7.785, 4.586, 18.869], [4.544, 1.671, 24.03], [2.861, 3.237, 19.011], [4.546, 3.135, 22.635], [6.258, 9.733, 20.887], [8.048, 6.92, 24.038], [1.052, 8.391, 22.641], [1.053, 5.668, 22.449], [8.041, 3.141, 22.642], [0.879, 0.891, 20.357], [1.052, 6.924, 24.032], [2.8, 9.509, 22.935], [4.553, 5.664, 22.452], [6.388, 8.056, 18.272], [3.825, 10.141, 18.32], [1.177, 9.958, 19.01], [8.044, 1.674, 24.032], [9.804, 8.071, 24.464], [2.673, 4.4, 20.741], [9.049, 10.479, 18.467], [9.991, 5.855, 15.861], [4.18, 0.93, 16.976], [3.694, 8.34, 15.643], [6.213, 4.53, 20.894], [10.285, 8.182, 16.951], [9.28, 9.1, 15.61], [7.265, 6.508, 17.243], [9.236, 3.357, 17.033], [7.618, 9.197, 16.696], [2.122, 5.333, 15.755], [8.472, 5.178, 16.802], [7.321, 4.673, 15.288], [0.94, 6.23, 17.083], [8.621, 8.061, 14.43], [11.03, 2.03, 16.06], [2.892, 2.245, 16.943], [1.774, 4.986, 18.36], [10.72, 10.034, 14.441], [5.265, 8.18, 16.409], [7.607, 0.585, 17.219], [3.529, 6.963, 14.355], [8.734, 0.646, 15.687], [7.405, 1.283, 12.619], [3.544, 10.27, 15.526], [1.408, 5.933, 13.284]]}, "run_times": ["melt and quench of 2 cells with the learned potential PET-MAD, 64 runs (169 atoms): 2,205 to 4,944 s each on 4 vCPUs (AMD EPYC, Intel Xeon).", "r²SCAN relaxation, 128 runs (169 atoms): 111 to 1,099 s each on 16 vCPUs (AMD EPYC, Intel Xeon).", "HSE06 single point, 4 runs (169 atoms): 455 to 618 s each on 16 vCPUs (AMD EPYC)."]}